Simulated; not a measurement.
{"formula": "TlS", "space_group": "I4/mcm", "property": "relaxed structure and ground state", "method": {"name": "optB88-vdW", "program": "VASP 6.6.1", "in_general": "The crystal is relaxed with density functional theory in VASP, a plane-wave PAW code, using optB88-vdW, a nonlocal van der Waals functional, with spin. DFT starts from a learned potential's guess (PET-MAD or PET-OMat) where that lies near the starting structure, and from the starting structure too where the guess goes far. A few collinear magnetic orders are tried wherever a moment survives, and the relaxation keeps the starting symmetry unless such an order lowers it. All this is at 0 K, for perfectly ordered crystals, without zero-point energy, spin–orbit coupling or a Hubbard U. VASP gives the energies, forces and stresses, and our own optimiser moves the atoms and the cell, with the stress corrected for the finite cutoff.", "caveats": ["Spin–orbit coupling, which is left out, may narrow or close this gap. In our tests on 202 insulators with thallium, pooled over methods from PBE and r²SCAN to hybrids and G₀W₀, it took 0.15 eV off the gap in the median, and up to 1.0."]}, "values": {"volume_Å3_per_atom": 26.81, "density_g_per_cm3": 7.32, "formation_energy_eV_per_atom": -0.268, "band_gap_eV": 0.37, "least_direct_gap_eV": 0.96, "magnetic_order": "none"}, "structure": {"cell": {"a": 7.852, "c": 6.956}, "sites": [["Tl", "4a", 0, 0, 0.25], ["Tl", "4b", 0, 0.5, 0.25], ["S", "8h", 0.1754, 0.6754, 0]], "relaxed_in": "optB88-vdW", "starting_structure": "a measured one from the Crystallography Open Database", "before_relaxation": {"space_group": "I4/mcm", "cell": {"a": 7.786, "c": 6.8}, "sites": [["Tl", "4a", 0, 0, 0.25], ["Tl", "4b", 0, 0.5, 0.25], ["S", "8h", 0.179, 0.679, 0]]}}, "measured": ["Measured at an unlisted temperature: a = 7.786 Å and c = 6.800 Å (Hahn and Klingler, Zeitschrift für anorganische und allgemeine Chemie 260, 110, 1949; COD 1538054). The relaxed volume is 4.0% larger. In the measured cell, the relaxed fractional coordinates put every atom within 0.04 Å of its measured place."], "notes_on_the_results": {"notes": ["Relaxed TlS: space group I4/mcm, 8 atoms in the primitive cell, 26.81 Å³ per atom, 7.32 g/cm³", "Neighbours: Tl1 has 8 S at 3.38 Å and 2 Tl at 3.48 Å [TlS₈ square antiprism]. Tl2 has 4 S at 2.61 Å [TlS₄ tetrahedron, angles 96 to 116°]. S has 6 Tl (2 at 2.61 and 4 at 3.38 Å, the nearest two 84° apart).", "Formation energy: −0.268 eV per atom, from hcp Tl (space group P6_3/mmc) and orthorhombic S₈ (space group Fddd).", "Magnetism: no moments survive from a start with parallel spins.", "Band gap (optB88-vdW): 0.37 eV, indirect, from the zone-boundary point k = (1, 0, 0) to a point near k = (0.5, 0.5, 0.26). The least direct gap is 0.96 eV, at a point near k = (0, 0, 0.86). Spin–orbit coupling, which is left out, may narrow or close this gap. In our tests on 202 insulators with thallium, pooled over methods from PBE and r²SCAN to hybrids and G₀W₀, it took 0.15 eV off the gap in the median, and up to 1.0. Here k is in the reciprocal axes of the conventional cell."]}, "run_times": {"this_calculation": ["VASP, optB88-vdW single point (8 atoms, 3×3×3 k-mesh, spin-polarised, light settings): 31 s on 16 vCPUs (AMD EPYC).", "The learned potential PET-OMat, finite-difference Hessian to precondition DFT's relaxation, 2 runs (8 atoms): 11 to 12 s each on 4 vCPUs (AMD EPYC).", "VASP, optB88-vdW relaxation, 2 runs (8 atoms): 57 s (5×5×5 k-mesh, 3 steps) and 73 s (3×3×3 k-mesh, 4 steps) on 16 vCPUs.", "VASP, optB88-vdW single point with band energies (8 atoms, 5×5×5 k-mesh, bands at 154 k-points): 67 s on 16 vCPUs (AMD EPYC).", "Together these used 62 vCPU-minutes."]}}